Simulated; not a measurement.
{"formula": "TiV3Pd12", "space_group": "P4/mmm", "property": "electric field gradients and quadrupole couplings", "method": {"name": "r²SCAN", "program": "our DFT code", "known_error": "In our tests on 74 crystals, none a known magnet or with a U, 83 quadrupole couplings lay typically 10% from the measured ones, but small ones can be far off, and in four salts with nearly degenerate d orbitals Fe's Mössbauer splittings were mostly 1.6 to 3 times too large."}, "notes": ["The gradients are for atoms at rest. Vzz is the tensor's principal value of largest size. A coupling is the size of eQVzz/h, for the isotope's tabulated quadrupole moment Q (Stone, IAEA, INDC(NDS)-0833, 2021). A site's number counts its element's sites in the structure's order.", "The gradients are those of the magnetic state, whose order, uneven filling of the orbitals or slight distortion can give a site a gradient or an asymmetry that the structure's symmetry forbids. Where it makes a site's atoms differ, the largest is given. An NQR line leaves out the hyperfine field of that order, which would split it.", "The remaining notes are on the crystal's structure and ground state.", "r²SCAN can give a metal moments that are too large, or that the real one lacks, and can choose the wrong order."], "caution": "Some of these results are doubtful; see the notes after them.", "values": {"sites": {"Ti": {"Vzz_1e21_V_per_m2": -0.12, "asymmetry": 0.0, "isotope": "49Ti", "quadrupole_coupling_size_MHz": 0.717, "highest_NQR_line_MHz": 0.154}, "V1": {"Vzz_1e21_V_per_m2": 1.66, "asymmetry": 0.0, "Vzz_axis": "along c", "isotope": "51V", "quadrupole_coupling_size_MHz": 2.09, "highest_NQR_line_MHz": 0.448}, "V2": {"Vzz_1e21_V_per_m2": -1.39, "asymmetry": 0.0, "Vzz_axis": "along c", "isotope": "51V", "quadrupole_coupling_size_MHz": 1.75, "highest_NQR_line_MHz": 0.374}, "Pd1": {"Vzz_1e21_V_per_m2": -8.21, "asymmetry": 0.0, "isotope": "105Pd", "quadrupole_coupling_size_MHz": 131, "highest_NQR_line_MHz": 39.3}, "Pd2": {"Vzz_1e21_V_per_m2": -6.62, "asymmetry": 0.0, "isotope": "105Pd", "quadrupole_coupling_size_MHz": 106, "highest_NQR_line_MHz": 31.7}, "Pd3": {"Vzz_1e21_V_per_m2": -6.78, "asymmetry": 0.0, "isotope": "105Pd", "quadrupole_coupling_size_MHz": 108, "highest_NQR_line_MHz": 32.5}, "Pd4": {"Vzz_1e21_V_per_m2": -7.24, "asymmetry": 0.02, "isotope": "105Pd", "quadrupole_coupling_size_MHz": 116, "highest_NQR_line_MHz": 34.7}, "Pd5": {"Vzz_1e21_V_per_m2": -6.91, "asymmetry": 0.01, "isotope": "105Pd", "quadrupole_coupling_size_MHz": 110, "highest_NQR_line_MHz": 33.1}}}, "structure": {"cell": {"a": 3.888, "c": 15.529}, "sites": [["Ti", "1a", 0, 0, 0], ["V", "1b", 0, 0, 0.5], ["V", "2g", 0, 0, 0.2536], ["Pd", "1c", 0.5, 0.5, 0], ["Pd", "1d", 0.5, 0.5, 0.5], ["Pd", "2h", 0.5, 0.5, 0.2496], ["Pd", "4i", 0, 0.5, 0.1243], ["Pd", "4i", 0, 0.5, 0.3748]], "relaxed_in": "r²SCAN", "starting_structure": "a calculated one from the Alexandria database"}, "ground_state": {"method": "r²SCAN", "program": "our DFT code", "energy_above_hull_meV_per_atom": 0, "magnetic_order": "antiferromagnetic"}, "notes_on_the_results": {"notes": ["At V2, a coarser mesh of k-points changes the gradient by 15%.", "By Löwdin's projections, V1's d orbitals hold 3.67 electrons, and dxy + dx²−y² − (dxz + dyz)/2 − dz² is +0.12, with z along the axis of Vzz; V2's d orbitals hold 3.68 electrons, and dxy + dx²−y² − (dxz + dyz)/2 − dz² is −0.10, with z along the axis of Vzz. These counts move charge from anions to cations, so they compare only between sites with like neighbours, and to about 0.03 electron. A positive imbalance makes Vzz more positive, but uneven p orbitals, which aren't counted, often outweigh it.", "The gradient at Pd1, Pd2, Pd3, Pd4 and Pd5 is what is left of large parts that cancel. In our repeats of gradients over 0.3 × 10²¹ V/m² that passed our other checks, our DFT code's and VASP's sizes differed by over a quarter at 3 of 36 sites of Pd and 12 of 55 of Pt.", "At Ti, Pd1, Pd2, Pd3, Pd4 and Pd5, a coarser mesh of k-points may change the gradient by up to a quarter, or by 0.04 × 10²¹ V/m² where it is small."]}, "run_times": {"this_property": ["Our DFT code, r²SCAN single point with electric field gradients, 2 runs (32 atoms, spin-polarised): 99 s (256 k-points) and 3.8 min (128 k-points) on 16 vCPUs.", "Our DFT code, r²SCAN single point (32 atoms, 400 k-points, spin-polarised): 3.4 min on 16 vCPUs (AMD EPYC).", "Together these used 2.4 vCPU-hours."]}}